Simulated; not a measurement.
{"formula": "Ac3Pt4Si2", "space_group": "C2/m", "property": "relaxed structure and formation energy", "method": {"name": "r²SCAN", "program": "our DFT code", "known_error": "On alloys and other crystals with few anions or none in our tests, it missed measured formation enthalpies by 0.05 eV per atom and volumes by 1.5% on average."}, "notes": ["A learned potential took the relaxation's first steps, and DFT finished it. No distortion of lower symmetry was looked for, except any that an order of spins or orbitals brings, so the crystal may be unstable against one.", "The values with spin–orbit coupling rest on a further run, with no atom moved. All the others leave it out. In our tests on six compounds, our DFT code and VASP differed by 0.01 eV per atom on average in the coupling's effect on the formation energy.", "The hull is built from a list of measured and predicted phases of these elements, in the same method. Most of those were relaxed by a learned potential and then loosely by DFT, which in a few left the potential's cell as it was.", "In our tests the cohesive energies of 22 transition metals missed by 0.4 eV per atom on average, and a compound carries its elements' errors in proportion.", "The states at the Fermi level are averaged over about 0.1 eV.", "A label such as Ac1 counts that element's sites, in the structure's order.", "The formation energy is relative to fcc Ac, fcc Pt and diamond Si.", "Our list of phases has no other structure of this formula, so none was compared.", "Actinium has no stable isotope, so this crystal is radioactive."], "values": {"formation_energy_eV_per_atom": -1.19, "energy_above_hull_meV_per_atom": 18, "cohesive_energy_eV_per_atom": 5.93, "band_gap_eV": 0.0, "states_at_fermi_level_per_eV_per_atom": 0.55, "unenhanced_sommerfeld_coefficient_mJ_per_K2_per_mol_of_atoms": 1.29, "density_g_per_cm3": 11.62, "volume_Å3_per_atom": 24.09, "magnetic_order": "none", "formation_energy_with_spin_orbit_eV_per_atom": -1.173, "band_gap_with_spin_orbit_eV": 0.0, "states_at_fermi_level_with_spin_orbit_per_eV_per_atom": 0.51, "dimensions_of_bonding": 3, "is_polar": false, "nearest_neighbours_Å": {"Pt–Si": 2.39, "Ac–Pt": 3.22}, "neighbours": {"Ac1": "8 Pt (6 at 3.25 and 2 at 3.55 Å) and 4 Si at 3.36 Å", "Ac2": "8 Pt at 3.22 to 3.50 Å and 4 Si (1 at 3.31, 1 at 3.32 and 2 at 3.36 Å)", "Pt1": "2 Si at 2.41 Å (127° apart), 1 Pt at 2.81 Å and 6 Ac at 3.25 to 3.40 Å", "Pt2": "1 Si at 2.39 Å, 2 Pt at 2.77 Å and 6 Ac at 3.22 to 3.55 Å", "Si": "3 Pt (1 at 2.39 and 2 at 2.41 Å) and 6 Ac (1 at 3.31, 1 at 3.32 and 4 at 3.36 Å)"}, "lowest_mixture_of_other_formulas": [{"formula": "AcPt2Si", "space_group": "Cmcm", "share_of_atoms": 0.444, "formation_energy_eV_per_atom": -1.198, "structure_is_from": "our own calculations"}, {"formula": "AcPtSi", "space_group": "I4_1md", "share_of_atoms": 0.333, "formation_energy_eV_per_atom": -1.179, "structure_is_by_analogy": true}, {"formula": "AcPt", "space_group": "Fm-3m", "share_of_atoms": 0.222, "formation_energy_eV_per_atom": -1.271, "structure_is_from": "OQMD"}], "energy_above_that_mixture_meV_per_atom": 18}, "structure": {"cell": {"a": 11.681, "b": 4.308, "c": 8.791, "beta": 101.4}, "sites": [["Ac", "2a", 0, 0, 0], ["Ac", "4i", 0.3339, 0, 0.3292], ["Pt", "4i", 0.0604, 0, 0.3768], ["Pt", "4i", 0.2876, 0, 0.9239], ["Si", "4i", 0.3912, 0, 0.7146]], "relaxed_in": "r²SCAN", "before_relaxation": {"source": "a calculated one from the Alexandria database", "space_group": "C2/m", "cell": {"a": 11.698, "b": 4.297, "c": 8.857, "beta": 101.88}, "sites": [["Ac", "2a", 0, 0, 0], ["Ac", "4i", 0.3338, 0, 0.3293], ["Pt", "4i", 0.0601, 0, 0.3788], ["Pt", "4i", 0.2874, 0, 0.9235], ["Si", "4i", 0.3913, 0, 0.716]]}}, "notes_on_the_results": {"notes": ["The relaxed crystal is itself among the listed phases, one from Alexandria.", "No lower state came from starting with parallel spins."]}, "run_times": {"relaxation_and_ground_state": ["The learned potential PET-MAD, first guess at the structure, which DFT may not use (9 atoms): 13 s on 4 vCPUs (AMD EPYC).", "Our DFT code, r²SCAN single point, 2 runs (9 atoms): 38 s (162 k-points, light settings) and 60 s (48 k-points, spin-polarised) on 4 vCPUs (Intel Xeon).", "Our DFT code, r²SCAN single point, 3 runs (9 atoms): from 19 s to 44 s (both of those: 162 k-points, spin-polarised, light settings) on 16 vCPUs (Intel Xeon), summing to 91 s.", "Our DFT code, r²SCAN relaxation (9 atoms, 200 k-points, 8 steps): 65 s on 16 vCPUs (Intel Xeon).", "Our DFT code, r²SCAN single point with band energies (9 atoms, 200 k-points, bands at 324 k-points): 42 s on 16 vCPUs (Intel Xeon).", "Our DFT code, r²SCAN single point with density of states (9 atoms, 108 k-points, 864-point k-mesh for the density of states): 21 s on 16 vCPUs (Intel Xeon).", "Our DFT code, r²SCAN+SOC single point with density of states (9 atoms, 108 k-points, 864-point k-mesh for the density of states): 4.8 min on 16 vCPUs (Intel Xeon).", "Together these used 2.4 vCPU-hours."]}}